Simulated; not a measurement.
{"formula": "K2NaPmBr6", "space_group": "P2_1/c", "property": "relaxed structure and formation energy", "method": {"name": "r²SCAN+rVV10", "program": "our DFT code"}, "notes": ["A learned potential took the relaxation's first steps, and DFT finished it. No distortion of lower symmetry was looked for, except any that an order of spins or orbitals brings, so the crystal may be unstable against one.", "The hull is built from a list of measured and predicted phases of these elements, in the same method. Most of those were relaxed by a learned potential and then loosely by DFT, which in a few left the potential's cell as it was.", "The density takes Pm's mass number as 145.", "A label such as Br1 counts that element's sites, in the structure's order.", "The formation energy is relative to bcc K, bcc Na, double hcp Pm and solid Br₂.", "Our list of phases has no other structure of this formula, so none was compared.", "Pm is calculated as trivalent, with its 4f electrons held in the core, so their moment and levels are left out. Its PAW file is pslibrary's, regenerated with an added f projector that was set by agreement with VASP.", "Holding 4f in the core leaves false steps in formation energy from one lanthanide to the next. The energy above the hull mostly cancels these steps. A frozen 4f shell overstates the lanthanides' contraction. In our r²SCAN tests against measured cells, insulators' volumes were typically 2% too large with Pr or Nd and 1 to 2% too small with Dy to Tm, against 0.5% too large with Y, La or Lu.", "Promethium has no stable isotope, so this crystal is radioactive.", "The gap in r²SCAN+rVV10 is usually too narrow, but the 4f levels that are left out, above all Pr's and Tb's, can really lie inside a wide gap, and make the real one narrower still."], "values": {"formation_energy_eV_per_atom": -2.03, "energy_above_hull_meV_per_atom": 30, "band_gap_eV": 4.83, "gap_is_direct": false, "least_direct_gap_eV": 4.86, "density_g_per_cm3": 3.68, "volume_Å3_per_atom": 32.76, "magnetic_order_without_4f_moments": "none", "dimensions_of_bonding": 3, "is_polar": false, "nearest_neighbours_Å": {"Pm–Br": 2.86, "Na–Br": 2.9, "K–Br": 3.25}, "neighbours": {"K": "8 Br at 3.25 to 3.87 Å [1 more Br at 4.46 Å]", "Na": "6 Br (2 at 2.90, 2 at 2.93 and 2 at 2.94 Å) [NaBr₆ octahedron]", "Pm": "6 Br (2 at 2.86 and 4 at 2.87 Å) [PmBr₆ octahedron]", "Br1": "1 Pm at 2.87 Å, 1 Na at 2.94 Å and 3 K (1 at 3.27, 1 at 3.46 and 1 at 3.74 Å)", "Br2": "1 Pm at 2.87 Å, 1 Na at 2.93 Å and 3 K (1 at 3.29, 1 at 3.46 and 1 at 3.87 Å)", "Br3": "1 Pm at 2.86 Å, 1 Na at 2.90 Å and 2 K at 3.25 and 3.26 Å"}, "lowest_mixture_of_other_formulas": [{"formula": "K2PmBr5", "space_group": "Pnma", "share_of_atoms": 0.8, "formation_energy_eV_per_atom": -2.125, "structure_is_by_analogy": true}, {"formula": "NaBr", "space_group": "Fm-3m", "share_of_atoms": 0.2, "formation_energy_eV_per_atom": -1.8, "structure_is_from": "the Materials Project"}], "energy_above_that_mixture_meV_per_atom": 30}, "structure": {"cell": {"a": 7.445, "b": 8.078, "c": 13.063, "beta": 123.5}, "sites": [["K", "4e", 0.2125, 0.0897, 0.7475], ["Na", "2a", 0, 0, 0], ["Pm", "2d", 0.5, 0, 0.5], ["Br", "4e", 0.1284, 0.1868, 0.4436], ["Br", "4e", 0.2634, 0.6961, 0.4418], ["Br", "4e", 0.3691, 0.0323, 0.2501]], "relaxed_in": "r²SCAN+rVV10", "before_relaxation": {"source": "a calculated one from the Alexandria database", "space_group": "P2_1/c", "cell": {"a": 7.783, "b": 8.203, "c": 13.403, "beta": 124.16}, "sites": [["K", "4e", 0.2159, 0.0782, 0.7442], ["Na", "2a", 0, 0, 0], ["Pm", "2d", 0.5, 0, 0.5], ["Br", "4e", 0.1464, 0.193, 0.4443], ["Br", "4e", 0.2525, 0.7075, 0.439], ["Br", "4e", 0.3705, 0.0361, 0.2533]]}}, "notes_on_the_results": {"notes": ["Through its 6 Br, Na shares corners with 6 Pm. Through its 6 Br, Pm shares corners with 6 Na. That count leaves out K.", "No moments survive from a start with parallel spins.", "The band gap is indirect, from Γ to the zone-boundary point k = (0.5, 0, 0). The least direct gap lies at Γ. Here k is in the reciprocal axes of the conventional cell."], "on_the_method": {"known_error": "On compounds with a large volume per atom in our tests, it missed measured formation enthalpies by 0.06 eV per atom and volumes by 1.7% on average. Its competing phases and elements may have used any of our builds. Put on one zero, their energies agreed within 0.13 meV per atom in nine of ten, but about one magnetic run in fifty ended in another state."}}, "run_times": {"relaxation_and_ground_state": ["The learned potential PET-OMat, first guess at the structure, which DFT may not use (20 atoms): 6 s on 4 vCPUs (AMD EPYC).", "Our DFT code, r²SCAN+rVV10 single point, 2 runs (20 atoms): 11 s (18 k-points, spin-polarised) and 16 s (60 k-points) on 16 vCPUs (Intel Xeon).", "Our DFT code, r²SCAN+rVV10 relaxation (20 atoms, 18 k-points, 5 steps): 14 s on 16 vCPUs (Intel Xeon).", "Our DFT code, r²SCAN+rVV10 single point with band energies, 3 runs (20 atoms, 18 k-points): from 8 s (bands at 11 k-points) to 36 s (bands at 27 k-points) on 16 vCPUs (Intel Xeon), summing to 65 s.", "Together these used 29 vCPU-minutes."]}}